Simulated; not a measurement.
{"series": "XPS shifts: oxygen vacancies in amorphous In–Ga–Zn oxide (In:Ga:Zn = 2:3:1)", "what_changes": "the site", "about": "These values are gathered from the members' own records, and the series may have further members that aren't given here. A pair of members is compared in the methods that have both. The methods disagree on it if two put it in opposite orders, each by more than any stated margin, and it's otherwise too close to tell if one is within that margin. Signs are counted likewise. A percentage is null where the mean size is within the margin. Agreement between methods doesn't show that they're right.", "quantities": [{"quantity": "the change from the perfect film in the mean initial-state shift of the O within 4 Å of the defect at charge 0, in eV", "methods_and_checks": ["Plane-wave PAW DFT in VASP 6.6.1, with the potentials In_d, Ga_d_GW, Zn, O and H, at 450 eV, in a periodic amorphous cell of about 72 metal atoms, made self-consistent at the one k-point (¼, ¼, ¼). Each run begins with a rough one in PBEsol, which in a charged cell gives a BRMIX warning, as it starts from neutral atoms. Every run is a single point at a structure that r²SCAN relaxed in our DFT code, in a cell that a learned potential had quenched. A defect's structure is a minimum from a search about one site. It needn't be the lowest there, nor its charge the stable one. The cell has one defect for about 100 O, and a uniform background cancels any charge. Its O are matched to the perfect film's by the least movement, which also names any vacant site, and a distance from the defect is from the nearest of that site and its H. r²SCAN and LAK are meta-GGAs, and HSE06 is a screened hybrid. A shift is a core electron's binding energy, as XPS sees it, less its element's mean in the perfect cell. An initial-state shift has no hole, and is that of the depth of r²SCAN's 1s level, for the metals too. A shift with the hole comes from the cost in total energy of taking an electron from one atom's O 1s, In 3d, Ga 2p or Zn 2p shell and out of the cell, while the valence electrons relax, without spin, and the atoms and the other core electrons are held. That cost less the 1s level's depth is set against its mean over eight O, or two atoms of that metal, drawn at random from the perfect cell, and the difference is added to the initial-state shift. A defect's cell is aligned with the perfect one on the levels of the half of the atoms that lie furthest from the defect. The atoms described are any hydroxyl's O, the nearest metal to any H on metal and, where electrons are trapped, the nearby metal or pair of metals whose spheres gain most s electrons in r²SCAN. Beside an H, those must also match the metals that hold the electrons in our DFT code. If that leaves no O or no metal, the most changed one is added, which is that within 4 Å whose 1s level the defect moves most, up or down. In, Ga and Zn count as bonded to O within 2.65, 2.35 and 2.5 Å, and to H within 2.45, 2.2 and 2.25, and H to O within 1.3. An initial-state shift can have the wrong sign beside a defect: in our first 450 or so defects, r²SCAN's hole added 0.4 to 1.0 eV at a hydroxyl, and took 0.3 to 1.0 eV from a metal with trapped electrons, 0.2 ± 0.1 from a hydride's metal and 0.1 ± 0.2 from an O beside a vacancy. Beside a charged defect that was alone, with no free carriers, the shifts would be roughly 0.2 eV higher for each positive charge and lower for each negative one, which can be 100% of them, and that isn't added. The few drawn atoms leave the zero of the shifts with a hole unsure by about 0.04 eV, or 8% of a shift of 0.5 eV. In five defects' cells, a cutoff of 600 eV or four k-points moved r²SCAN's shifts by at most 0.01 eV, or 2% of their mean size. Between gases, such shifts were within about 5% of those of PySCF with all electrons, though each metal had only two or three gases. No larger cell was tried, and no second code has repeated a film. Against hydroxyls' measured O 1s shifts in eight crystalline hydroxides and oxyhydroxides, r²SCAN's were 14% (0.16 eV) off on average, mostly too small, which passes our bar of 25%. LAK's and HSE06's were 12% off. In amorphous InGaZnO₄, ZnGa₂O₄ and ZnAl₂O₄, seven separations of O 1s from a metal's line, less the same in that metal's own oxide, were 92% (0.23 eV) off in r²SCAN, which misses that bar, though the sources themselves scatter by 0.1 to 0.3 eV. The shifts of metal–metal bonds in GaSe and InSe had the right sign and were 33% too small, but are too few for a test. No shift at a vacancy or a hydride was checked."], "members": [{"member": "cell 1, site 162", "r²SCAN": -0.08}, {"member": "cell 1, site 167", "r²SCAN": 0.2}, {"member": "cell 1, site 82", "r²SCAN": 0.04}, {"member": "cell 1, site 86", "r²SCAN": 0.07}, {"member": "cell 2, site 117", "r²SCAN": 0.01}, {"member": "cell 2, site 132", "r²SCAN": 0.01}, {"member": "cell 2, site 158", "note": "Its form is shallow in r²SCAN, and may ionise in a larger cell.", "r²SCAN": 0.05}, {"member": "cell 2, site 93", "r²SCAN": 0.03}, {"member": "cell 3, site 101", "note": "Its form leaves a lasting rearrangement of the film.", "r²SCAN": 0.08}, {"member": "cell 3, site 127", "r²SCAN": -0.01}, {"member": "cell 3, site 137", "r²SCAN": -0.17}, {"member": "cell 3, site 169", "r²SCAN": 0.03}, {"member": "cell 4, site 146", "r²SCAN": 0.05}, {"member": "cell 4, site 163", "r²SCAN": -0.09}, {"member": "cell 4, site 168", "r²SCAN": -0.01}, {"member": "cell 4, site 97", "r²SCAN": 0.08}, {"member": "cell 5, site 104", "r²SCAN": 0.07}, {"member": "cell 5, site 122", "r²SCAN": -0.03}, {"member": "cell 5, site 133"}, {"member": "cell 5, site 98", "r²SCAN": 0.06}, {"member": "cell 6, site 103", "r²SCAN": -0.01}, {"member": "cell 6, site 116", "r²SCAN": -0.06}, {"member": "cell 6, site 147", "r²SCAN": 0.02}, {"member": "cell 6, site 72", "r²SCAN": 0.06}, {"member": "cell 7, site 124", "note": "Its form leaves a lasting rearrangement of the film.", "r²SCAN": -0.02}, {"member": "cell 7, site 160", "r²SCAN": 0.05}, {"member": "cell 7, site 93", "r²SCAN": 0.07}, {"member": "cell 7, site 98", "r²SCAN": -0.12}, {"member": "cell 8, site 117", "r²SCAN": 0.28}, {"member": "cell 8, site 119", "note": "Its form leaves a lasting rearrangement of the film.", "r²SCAN": -0.15}, {"member": "cell 8, site 137", "r²SCAN": -0.03}, {"member": "cell 8, site 164", "r²SCAN": -0.01}]}, {"quantity": "the change from the perfect film in the number of the cell's O with an initial-state shift of over +0.8 eV at charge 0", "methods_and_checks": ["Plane-wave PAW DFT in VASP 6.6.1, with the potentials In_d, Ga_d_GW, Zn, O and H, at 450 eV, in a periodic amorphous cell of about 72 metal atoms, made self-consistent at the one k-point (¼, ¼, ¼). Each run begins with a rough one in PBEsol, which in a charged cell gives a BRMIX warning, as it starts from neutral atoms. Every run is a single point at a structure that r²SCAN relaxed in our DFT code, in a cell that a learned potential had quenched. A defect's structure is a minimum from a search about one site. It needn't be the lowest there, nor its charge the stable one. The cell has one defect for about 100 O, and a uniform background cancels any charge. Its O are matched to the perfect film's by the least movement, which also names any vacant site, and a distance from the defect is from the nearest of that site and its H. r²SCAN and LAK are meta-GGAs, and HSE06 is a screened hybrid. A shift is a core electron's binding energy, as XPS sees it, less its element's mean in the perfect cell. An initial-state shift has no hole, and is that of the depth of r²SCAN's 1s level, for the metals too. A shift with the hole comes from the cost in total energy of taking an electron from one atom's O 1s, In 3d, Ga 2p or Zn 2p shell and out of the cell, while the valence electrons relax, without spin, and the atoms and the other core electrons are held. That cost less the 1s level's depth is set against its mean over eight O, or two atoms of that metal, drawn at random from the perfect cell, and the difference is added to the initial-state shift. A defect's cell is aligned with the perfect one on the levels of the half of the atoms that lie furthest from the defect. The atoms described are any hydroxyl's O, the nearest metal to any H on metal and, where electrons are trapped, the nearby metal or pair of metals whose spheres gain most s electrons in r²SCAN. Beside an H, those must also match the metals that hold the electrons in our DFT code. If that leaves no O or no metal, the most changed one is added, which is that within 4 Å whose 1s level the defect moves most, up or down. In, Ga and Zn count as bonded to O within 2.65, 2.35 and 2.5 Å, and to H within 2.45, 2.2 and 2.25, and H to O within 1.3. An initial-state shift can have the wrong sign beside a defect: in our first 450 or so defects, r²SCAN's hole added 0.4 to 1.0 eV at a hydroxyl, and took 0.3 to 1.0 eV from a metal with trapped electrons, 0.2 ± 0.1 from a hydride's metal and 0.1 ± 0.2 from an O beside a vacancy. Beside a charged defect that was alone, with no free carriers, the shifts would be roughly 0.2 eV higher for each positive charge and lower for each negative one, which can be 100% of them, and that isn't added. The few drawn atoms leave the zero of the shifts with a hole unsure by about 0.04 eV, or 8% of a shift of 0.5 eV. In five defects' cells, a cutoff of 600 eV or four k-points moved r²SCAN's shifts by at most 0.01 eV, or 2% of their mean size. Between gases, such shifts were within about 5% of those of PySCF with all electrons, though each metal had only two or three gases. No larger cell was tried, and no second code has repeated a film. Against hydroxyls' measured O 1s shifts in eight crystalline hydroxides and oxyhydroxides, r²SCAN's were 14% (0.16 eV) off on average, mostly too small, which passes our bar of 25%. LAK's and HSE06's were 12% off. In amorphous InGaZnO₄, ZnGa₂O₄ and ZnAl₂O₄, seven separations of O 1s from a metal's line, less the same in that metal's own oxide, were 92% (0.23 eV) off in r²SCAN, which misses that bar, though the sources themselves scatter by 0.1 to 0.3 eV. The shifts of metal–metal bonds in GaSe and InSe had the right sign and were 33% too small, but are too few for a test. No shift at a vacancy or a hydride was checked."], "members": [{"member": "cell 1, site 162", "r²SCAN": -1.0}, {"member": "cell 1, site 167", "r²SCAN": 1.0}, {"member": "cell 1, site 82", "r²SCAN": -1.0}, {"member": "cell 1, site 86", "r²SCAN": 0.0}, {"member": "cell 2, site 117", "r²SCAN": 0.0}, {"member": "cell 2, site 132", "r²SCAN": 0.0}, {"member": "cell 2, site 158", "note": "Its form is shallow in r²SCAN, and may ionise in a larger cell.", "r²SCAN": 0.0}, {"member": "cell 2, site 93", "r²SCAN": 0.0}, {"member": "cell 3, site 101", "note": "Its form leaves a lasting rearrangement of the film.", "r²SCAN": -1.0}, {"member": "cell 3, site 127", "r²SCAN": 0.0}, {"member": "cell 3, site 137", "r²SCAN": -2.0}, {"member": "cell 3, site 169", "r²SCAN": -2.0}, {"member": "cell 4, site 146", "r²SCAN": 0.0}, {"member": "cell 4, site 163", "r²SCAN": 2.0}, {"member": "cell 4, site 168", "r²SCAN": 1.0}, {"member": "cell 4, site 97", "r²SCAN": 0.0}, {"member": "cell 5, site 104", "r²SCAN": 1.0}, {"member": "cell 5, site 122", "r²SCAN": 0.0}, {"member": "cell 5, site 133", "r²SCAN": -1.0}, {"member": "cell 5, site 98", "r²SCAN": 0.0}, {"member": "cell 6, site 103", "r²SCAN": 0.0}, {"member": "cell 6, site 116", "r²SCAN": 0.0}, {"member": "cell 6, site 147", "r²SCAN": 0.0}, {"member": "cell 6, site 72", "r²SCAN": 0.0}, {"member": "cell 7, site 124", "note": "Its form leaves a lasting rearrangement of the film.", "r²SCAN": 1.0}, {"member": "cell 7, site 160", "r²SCAN": 1.0}, {"member": "cell 7, site 93", "r²SCAN": 0.0}, {"member": "cell 7, site 98", "r²SCAN": 3.0}, {"member": "cell 8, site 117", "r²SCAN": 1.0}, {"member": "cell 8, site 119", "note": "Its form leaves a lasting rearrangement of the film.", "r²SCAN": -3.0}, {"member": "cell 8, site 137", "r²SCAN": 0.0}, {"member": "cell 8, site 164", "r²SCAN": -2.0}]}, {"quantity": "the change from the perfect film in the mean initial-state shift of the O within 4 Å of the defect at charge +2, in eV", "methods_and_checks": ["Plane-wave PAW DFT in VASP 6.6.1, with the potentials In_d, Ga_d_GW, Zn, O and H, at 450 eV, in a periodic amorphous cell of about 72 metal atoms, made self-consistent at the one k-point (¼, ¼, ¼). Each run begins with a rough one in PBEsol, which in a charged cell gives a BRMIX warning, as it starts from neutral atoms. Every run is a single point at a structure that r²SCAN relaxed in our DFT code, in a cell that a learned potential had quenched. A defect's structure is a minimum from a search about one site. It needn't be the lowest there, nor its charge the stable one. The cell has one defect for about 100 O, and a uniform background cancels any charge. Its O are matched to the perfect film's by the least movement, which also names any vacant site, and a distance from the defect is from the nearest of that site and its H. r²SCAN and LAK are meta-GGAs, and HSE06 is a screened hybrid. A shift is a core electron's binding energy, as XPS sees it, less its element's mean in the perfect cell. An initial-state shift has no hole, and is that of the depth of r²SCAN's 1s level, for the metals too. A shift with the hole comes from the cost in total energy of taking an electron from one atom's O 1s, In 3d, Ga 2p or Zn 2p shell and out of the cell, while the valence electrons relax, without spin, and the atoms and the other core electrons are held. That cost less the 1s level's depth is set against its mean over eight O, or two atoms of that metal, drawn at random from the perfect cell, and the difference is added to the initial-state shift. A defect's cell is aligned with the perfect one on the levels of the half of the atoms that lie furthest from the defect. The atoms described are any hydroxyl's O, the nearest metal to any H on metal and, where electrons are trapped, the nearby metal or pair of metals whose spheres gain most s electrons in r²SCAN. Beside an H, those must also match the metals that hold the electrons in our DFT code. If that leaves no O or no metal, the most changed one is added, which is that within 4 Å whose 1s level the defect moves most, up or down. In, Ga and Zn count as bonded to O within 2.65, 2.35 and 2.5 Å, and to H within 2.45, 2.2 and 2.25, and H to O within 1.3. An initial-state shift can have the wrong sign beside a defect: in our first 450 or so defects, r²SCAN's hole added 0.4 to 1.0 eV at a hydroxyl, and took 0.3 to 1.0 eV from a metal with trapped electrons, 0.2 ± 0.1 from a hydride's metal and 0.1 ± 0.2 from an O beside a vacancy. Beside a charged defect that was alone, with no free carriers, the shifts would be roughly 0.2 eV higher for each positive charge and lower for each negative one, which can be 100% of them, and that isn't added. The few drawn atoms leave the zero of the shifts with a hole unsure by about 0.04 eV, or 8% of a shift of 0.5 eV. In five defects' cells, a cutoff of 600 eV or four k-points moved r²SCAN's shifts by at most 0.01 eV, or 2% of their mean size. Between gases, such shifts were within about 5% of those of PySCF with all electrons, though each metal had only two or three gases. No larger cell was tried, and no second code has repeated a film. Against hydroxyls' measured O 1s shifts in eight crystalline hydroxides and oxyhydroxides, r²SCAN's were 14% (0.16 eV) off on average, mostly too small, which passes our bar of 25%. LAK's and HSE06's were 12% off. In amorphous InGaZnO₄, ZnGa₂O₄ and ZnAl₂O₄, seven separations of O 1s from a metal's line, less the same in that metal's own oxide, were 92% (0.23 eV) off in r²SCAN, which misses that bar, though the sources themselves scatter by 0.1 to 0.3 eV. The shifts of metal–metal bonds in GaSe and InSe had the right sign and were 33% too small, but are too few for a test. No shift at a vacancy or a hydride was checked."], "members": [{"member": "cell 1, site 162", "r²SCAN": -0.11}, {"member": "cell 1, site 167", "r²SCAN": 0.46}, {"member": "cell 1, site 82", "note": "Its form leaves a lasting rearrangement of the film.", "r²SCAN": 0.1}, {"member": "cell 1, site 86", "note": "Its form leaves a lasting rearrangement of the film.", "r²SCAN": 0.12}, {"member": "cell 2, site 117", "r²SCAN": 0.05}, {"member": "cell 2, site 132", "note": "Its form leaves a lasting rearrangement of the film.", "r²SCAN": 0.21}, {"member": "cell 2, site 158", "r²SCAN": 0.34}, {"member": "cell 2, site 93", "r²SCAN": 0.35}, {"member": "cell 3, site 101", "note": "Its form leaves a lasting rearrangement of the film. Its form lies over another that a wider search found at its site."}, {"member": "cell 3, site 127", "note": "Its form leaves a lasting rearrangement of the film. Its form lies over another that a wider search found at its site.", "r²SCAN": 0.23}, {"member": "cell 3, site 127, from a later search", "note": "Its form leaves a lasting rearrangement of the film.", "r²SCAN": 0.12}, {"member": "cell 3, site 137", "note": "Its form leaves a lasting rearrangement of the film. Its form lies over another that a wider search found at its site.", "r²SCAN": 0.01}, {"member": "cell 3, site 169", "note": "Its form leaves a lasting rearrangement of the film."}, {"member": "cell 4, site 146", "note": "Its form lies over another that a wider search found at its site."}, {"member": "cell 4, site 163", "r²SCAN": 0.1}, {"member": "cell 4, site 168", "note": "Its form leaves a lasting rearrangement of the film.", "r²SCAN": 0.34}, {"member": "cell 4, site 97", "note": "Its form leaves a lasting rearrangement of the film.", "r²SCAN": 0.18}, {"member": "cell 5, site 104"}, {"member": "cell 5, site 122", "note": "Its form leaves a lasting rearrangement of the film.", "r²SCAN": 0.15}, {"member": "cell 5, site 133", "r²SCAN": 0.18}, {"member": "cell 5, site 98", "r²SCAN": 0.3}, {"member": "cell 6, site 103", "r²SCAN": 0.01}, {"member": "cell 6, site 116", "note": "Its form leaves a lasting rearrangement of the film.", "r²SCAN": -0.07}, {"member": "cell 6, site 147"}, {"member": "cell 6, site 72", "note": "Its form leaves a lasting rearrangement of the film.", "r²SCAN": -0.01}, {"member": "cell 7, site 124", "r²SCAN": 0.22}, {"member": "cell 7, site 160", "r²SCAN": 0.17}, {"member": "cell 7, site 93", "note": "Its form lies over another that a wider search found at its site.", "r²SCAN": 0.13}, {"member": "cell 7, site 93, from a later search", "r²SCAN": 0.34}, {"member": "cell 7, site 98", "r²SCAN": 0.11}, {"member": "cell 8, site 117", "note": "Its form leaves a lasting rearrangement of the film.", "r²SCAN": 0.05}, {"member": "cell 8, site 119", "note": "Its form leaves a lasting rearrangement of the film. Its form lies over another that a wider search found at its site.", "r²SCAN": 0.09}, {"r²SCAN": 0.2}, {"member": "cell 8, site 137", "r²SCAN": 0.36}, {"member": "cell 8, site 164", "r²SCAN": 0.23}]}, {"quantity": "the change from the perfect film in the number of the cell's O with an initial-state shift of over +0.8 eV at charge +2", "methods_and_checks": ["Plane-wave PAW DFT in VASP 6.6.1, with the potentials In_d, Ga_d_GW, Zn, O and H, at 450 eV, in a periodic amorphous cell of about 72 metal atoms, made self-consistent at the one k-point (¼, ¼, ¼). Each run begins with a rough one in PBEsol, which in a charged cell gives a BRMIX warning, as it starts from neutral atoms. Every run is a single point at a structure that r²SCAN relaxed in our DFT code, in a cell that a learned potential had quenched. A defect's structure is a minimum from a search about one site. It needn't be the lowest there, nor its charge the stable one. The cell has one defect for about 100 O, and a uniform background cancels any charge. Its O are matched to the perfect film's by the least movement, which also names any vacant site, and a distance from the defect is from the nearest of that site and its H. r²SCAN and LAK are meta-GGAs, and HSE06 is a screened hybrid. A shift is a core electron's binding energy, as XPS sees it, less its element's mean in the perfect cell. An initial-state shift has no hole, and is that of the depth of r²SCAN's 1s level, for the metals too. A shift with the hole comes from the cost in total energy of taking an electron from one atom's O 1s, In 3d, Ga 2p or Zn 2p shell and out of the cell, while the valence electrons relax, without spin, and the atoms and the other core electrons are held. That cost less the 1s level's depth is set against its mean over eight O, or two atoms of that metal, drawn at random from the perfect cell, and the difference is added to the initial-state shift. A defect's cell is aligned with the perfect one on the levels of the half of the atoms that lie furthest from the defect. The atoms described are any hydroxyl's O, the nearest metal to any H on metal and, where electrons are trapped, the nearby metal or pair of metals whose spheres gain most s electrons in r²SCAN. Beside an H, those must also match the metals that hold the electrons in our DFT code. If that leaves no O or no metal, the most changed one is added, which is that within 4 Å whose 1s level the defect moves most, up or down. In, Ga and Zn count as bonded to O within 2.65, 2.35 and 2.5 Å, and to H within 2.45, 2.2 and 2.25, and H to O within 1.3. An initial-state shift can have the wrong sign beside a defect: in our first 450 or so defects, r²SCAN's hole added 0.4 to 1.0 eV at a hydroxyl, and took 0.3 to 1.0 eV from a metal with trapped electrons, 0.2 ± 0.1 from a hydride's metal and 0.1 ± 0.2 from an O beside a vacancy. Beside a charged defect that was alone, with no free carriers, the shifts would be roughly 0.2 eV higher for each positive charge and lower for each negative one, which can be 100% of them, and that isn't added. The few drawn atoms leave the zero of the shifts with a hole unsure by about 0.04 eV, or 8% of a shift of 0.5 eV. In five defects' cells, a cutoff of 600 eV or four k-points moved r²SCAN's shifts by at most 0.01 eV, or 2% of their mean size. Between gases, such shifts were within about 5% of those of PySCF with all electrons, though each metal had only two or three gases. No larger cell was tried, and no second code has repeated a film. Against hydroxyls' measured O 1s shifts in eight crystalline hydroxides and oxyhydroxides, r²SCAN's were 14% (0.16 eV) off on average, mostly too small, which passes our bar of 25%. LAK's and HSE06's were 12% off. In amorphous InGaZnO₄, ZnGa₂O₄ and ZnAl₂O₄, seven separations of O 1s from a metal's line, less the same in that metal's own oxide, were 92% (0.23 eV) off in r²SCAN, which misses that bar, though the sources themselves scatter by 0.1 to 0.3 eV. The shifts of metal–metal bonds in GaSe and InSe had the right sign and were 33% too small, but are too few for a test. No shift at a vacancy or a hydride was checked."], "members": [{"member": "cell 1, site 162", "r²SCAN": 0.0}, {"member": "cell 1, site 167", "r²SCAN": 5.0}, {"member": "cell 1, site 82", "note": "Its form leaves a lasting rearrangement of the film.", "r²SCAN": 0.0}, {"member": "cell 1, site 86", "note": "Its form leaves a lasting rearrangement of the film.", "r²SCAN": 1.0}, {"member": "cell 2, site 117", "r²SCAN": 1.0}, {"member": "cell 2, site 132", "note": "Its form leaves a lasting rearrangement of the film.", "r²SCAN": 2.0}, {"member": "cell 2, site 158", "r²SCAN": 0.0}, {"member": "cell 2, site 93", "r²SCAN": 1.0}, {"member": "cell 3, site 101", "note": "Its form leaves a lasting rearrangement of the film. Its form lies over another that a wider search found at its site.", "r²SCAN": 2.0}, {"member": "cell 3, site 127", "note": "Its form leaves a lasting rearrangement of the film. Its form lies over another that a wider search found at its site.", "r²SCAN": 1.0}, {"member": "cell 3, site 127, from a later search", "note": "Its form leaves a lasting rearrangement of the film.", "r²SCAN": -1.0}, {"member": "cell 3, site 137", "note": "Its form leaves a lasting rearrangement of the film. Its form lies over another that a wider search found at its site.", "r²SCAN": -1.0}, {"r²SCAN": 2.0}, {"member": "cell 3, site 169", "note": "Its form leaves a lasting rearrangement of the film.", "r²SCAN": 2.0}, {"member": "cell 4, site 146", "note": "Its form lies over another that a wider search found at its site.", "r²SCAN": 1.0}, {"member": "cell 4, site 163", "r²SCAN": 4.0}, {"member": "cell 4, site 168", "note": "Its form leaves a lasting rearrangement of the film.", "r²SCAN": 4.0}, {"member": "cell 4, site 97", "note": "Its form leaves a lasting rearrangement of the film.", "r²SCAN": 0.0}, {"member": "cell 5, site 104", "r²SCAN": 4.0}, {"member": "cell 5, site 122", "note": "Its form leaves a lasting rearrangement of the film.", "r²SCAN": 2.0}, {"member": "cell 5, site 133", "r²SCAN": 0.0}, {"member": "cell 5, site 98", "r²SCAN": 0.0}, {"member": "cell 6, site 103", "r²SCAN": 1.0}, {"member": "cell 6, site 116", "note": "Its form leaves a lasting rearrangement of the film.", "r²SCAN": 0.0}, {"member": "cell 6, site 147", "r²SCAN": 5.0}, {"member": "cell 6, site 72", "note": "Its form leaves a lasting rearrangement of the film.", "r²SCAN": 0.0}, {"member": "cell 7, site 124", "r²SCAN": 0.0}, {"member": "cell 7, site 160", "r²SCAN": 2.0}, {"member": "cell 7, site 93", "note": "Its form lies over another that a wider search found at its site.", "r²SCAN": 1.0}, {"member": "cell 7, site 93, from a later search", "r²SCAN": 1.0}, {"member": "cell 7, site 98", "r²SCAN": 3.0}, {"member": "cell 8, site 117", "note": "Its form leaves a lasting rearrangement of the film.", "r²SCAN": -1.0}, {"member": "cell 8, site 119", "note": "Its form leaves a lasting rearrangement of the film. Its form lies over another that a wider search found at its site.", "r²SCAN": 1.0}, {"r²SCAN": 0.0}, {"member": "cell 8, site 137", "r²SCAN": 2.0}, {"member": "cell 8, site 164", "r²SCAN": -1.0}]}, {"quantity": "the Ga 2p shift of a metal with a share of the trapped electrons at charge 0, with the hole, in eV", "methods_and_checks": ["Plane-wave PAW DFT in VASP 6.6.1, with the potentials In_d, Ga_d_GW, Zn, O and H, at 450 eV, in a periodic amorphous cell of about 72 metal atoms, made self-consistent at the one k-point (¼, ¼, ¼). Each run begins with a rough one in PBEsol, which in a charged cell gives a BRMIX warning, as it starts from neutral atoms. Every run is a single point at a structure that r²SCAN relaxed in our DFT code, in a cell that a learned potential had quenched. A defect's structure is a minimum from a search about one site. It needn't be the lowest there, nor its charge the stable one. The cell has one defect for about 100 O, and a uniform background cancels any charge. Its O are matched to the perfect film's by the least movement, which also names any vacant site, and a distance from the defect is from the nearest of that site and its H. r²SCAN and LAK are meta-GGAs, and HSE06 is a screened hybrid. A shift is a core electron's binding energy, as XPS sees it, less its element's mean in the perfect cell. An initial-state shift has no hole, and is that of the depth of r²SCAN's 1s level, for the metals too. A shift with the hole comes from the cost in total energy of taking an electron from one atom's O 1s, In 3d, Ga 2p or Zn 2p shell and out of the cell, while the valence electrons relax, without spin, and the atoms and the other core electrons are held. That cost less the 1s level's depth is set against its mean over eight O, or two atoms of that metal, drawn at random from the perfect cell, and the difference is added to the initial-state shift. A defect's cell is aligned with the perfect one on the levels of the half of the atoms that lie furthest from the defect. The atoms described are any hydroxyl's O, the nearest metal to any H on metal and, where electrons are trapped, the nearby metal or pair of metals whose spheres gain most s electrons in r²SCAN. Beside an H, those must also match the metals that hold the electrons in our DFT code. If that leaves no O or no metal, the most changed one is added, which is that within 4 Å whose 1s level the defect moves most, up or down. In, Ga and Zn count as bonded to O within 2.65, 2.35 and 2.5 Å, and to H within 2.45, 2.2 and 2.25, and H to O within 1.3. An initial-state shift can have the wrong sign beside a defect: in our first 450 or so defects, r²SCAN's hole added 0.4 to 1.0 eV at a hydroxyl, and took 0.3 to 1.0 eV from a metal with trapped electrons, 0.2 ± 0.1 from a hydride's metal and 0.1 ± 0.2 from an O beside a vacancy. Beside a charged defect that was alone, with no free carriers, the shifts would be roughly 0.2 eV higher for each positive charge and lower for each negative one, which can be 100% of them, and that isn't added. The few drawn atoms leave the zero of the shifts with a hole unsure by about 0.04 eV, or 8% of a shift of 0.5 eV. In five defects' cells, a cutoff of 600 eV or four k-points moved r²SCAN's shifts by at most 0.01 eV, or 2% of their mean size. Between gases, such shifts were within about 5% of those of PySCF with all electrons, though each metal had only two or three gases. No larger cell was tried, and no second code has repeated a film. Against hydroxyls' measured O 1s shifts in eight crystalline hydroxides and oxyhydroxides, r²SCAN's were 14% (0.16 eV) off on average, mostly too small, which passes our bar of 25%. LAK's and HSE06's were 12% off. In amorphous InGaZnO₄, ZnGa₂O₄ and ZnAl₂O₄, seven separations of O 1s from a metal's line, less the same in that metal's own oxide, were 92% (0.23 eV) off in r²SCAN, which misses that bar, though the sources themselves scatter by 0.1 to 0.3 eV. The shifts of metal–metal bonds in GaSe and InSe had the right sign and were 33% too small, but are too few for a test. No shift at a vacancy or a hydride was checked."], "members": [{"member": "cell 1, site 162, Ga 37 (3 O)", "r²SCAN": -0.11, "LAK": -0.08, "HSE06": -0.13}, {"member": "cell 1, site 162, Ga 43 (3 O)", "r²SCAN": -0.38, "LAK": -0.4}, {"member": "cell 1, site 82, Ga 30 (3 O)", "LAK": -0.77}, {"member": "cell 1, site 86, Ga 29 (3 O)", "LAK": -0.45, "HSE06": -0.45}, {"member": "cell 2, site 117, Ga 29 (3 O)", "r²SCAN": -0.29, "LAK": -0.36, "HSE06": -0.33}, {"member": "cell 2, site 117, Ga 45 (3 O)", "r²SCAN": -0.02, "LAK": -0.05, "HSE06": -0.03}, {"member": "cell 2, site 132, Ga 56 (3 O)", "r²SCAN": -0.19, "HSE06": -0.21}, {"member": "cell 2, site 93, Ga 47 (4 O)", "r²SCAN": -0.69, "LAK": -0.79, "HSE06": -0.78}, {"note": "Its form leaves a lasting rearrangement of the film.", "r²SCAN": -0.09, "LAK": -0.08, "HSE06": -0.1}, {"note": "Its form leaves a lasting rearrangement of the film.", "r²SCAN": -0.2, "LAK": -0.2, "HSE06": -0.21}, {"member": "cell 3, site 127, Ga 44 (3 O)", "r²SCAN": -0.64, "HSE06": -0.68}, {"LAK": -0.29}, {"member": "cell 3, site 169, Ga 42 (4 O)", "r²SCAN": -0.37}, {"r²SCAN": 0.01, "LAK": 0.0, "HSE06": 0.02}, {"member": "cell 4, site 168, Ga 50 (3 O)", "r²SCAN": -0.15, "LAK": -0.21}, {"r²SCAN": -1.04, "LAK": -1.11, "HSE06": -1.07}, {"member": "cell 5, site 122, Ga 28 (3 O)", "r²SCAN": -0.4, "HSE06": -0.46}, {"member": "cell 5, site 122, Ga 33 (3 O)", "r²SCAN": -0.11, "LAK": -0.14}, {"member": "cell 5, site 133, Ga 47 (3 O)", "r²SCAN": -1.01, "HSE06": -1.08}, {"member": "cell 6, site 116, Ga 43 (3 O)", "r²SCAN": -0.21}, {"member": "cell 6, site 116, Ga 52 (3 O)", "r²SCAN": 0.07, "LAK": 0.06, "HSE06": 0.05}, {"member": "cell 6, site 147, Ga 29 (3 O)", "r²SCAN": -0.59, "LAK": -0.59, "HSE06": -0.65}, {"member": "cell 6, site 72, Ga 46 (3 O)", "r²SCAN": -0.35, "HSE06": -0.38}, {"member": "cell 6, site 72, Ga 54 (3 O)", "r²SCAN": 0.1, "LAK": 0.12, "HSE06": 0.09}, {"member": "cell 7, site 124, Ga 27 (3 O)", "note": "Its form leaves a lasting rearrangement of the film.", "r²SCAN": -0.3, "LAK": -0.34, "HSE06": -0.28}, {"member": "cell 7, site 160, Ga 39 (3 O)", "r²SCAN": -0.63, "LAK": -0.7, "HSE06": -0.67}, {"member": "cell 7, site 98, Ga 50 (3 O)", "LAK": -0.74}, {"member": "cell 8, site 117, Ga 36 (3 O)", "r²SCAN": -0.22, "HSE06": -0.24}, {"note": "Its form leaves a lasting rearrangement of the film.", "r²SCAN": -0.13, "LAK": -0.19, "HSE06": -0.13}, {"LAK": -0.3, "HSE06": -0.29}, {"member": "cell 8, site 164, Ga 40 (3 O)", "r²SCAN": -0.61, "LAK": -0.69}]}, {"quantity": "the Ga 2p shift of the most changed metal within 4 Å at charge +2, with the hole, in eV", "methods_and_checks": ["Plane-wave PAW DFT in VASP 6.6.1, with the potentials In_d, Ga_d_GW, Zn, O and H, at 450 eV, in a periodic amorphous cell of about 72 metal atoms, made self-consistent at the one k-point (¼, ¼, ¼). Each run begins with a rough one in PBEsol, which in a charged cell gives a BRMIX warning, as it starts from neutral atoms. Every run is a single point at a structure that r²SCAN relaxed in our DFT code, in a cell that a learned potential had quenched. A defect's structure is a minimum from a search about one site. It needn't be the lowest there, nor its charge the stable one. The cell has one defect for about 100 O, and a uniform background cancels any charge. Its O are matched to the perfect film's by the least movement, which also names any vacant site, and a distance from the defect is from the nearest of that site and its H. r²SCAN and LAK are meta-GGAs, and HSE06 is a screened hybrid. A shift is a core electron's binding energy, as XPS sees it, less its element's mean in the perfect cell. An initial-state shift has no hole, and is that of the depth of r²SCAN's 1s level, for the metals too. A shift with the hole comes from the cost in total energy of taking an electron from one atom's O 1s, In 3d, Ga 2p or Zn 2p shell and out of the cell, while the valence electrons relax, without spin, and the atoms and the other core electrons are held. That cost less the 1s level's depth is set against its mean over eight O, or two atoms of that metal, drawn at random from the perfect cell, and the difference is added to the initial-state shift. A defect's cell is aligned with the perfect one on the levels of the half of the atoms that lie furthest from the defect. The atoms described are any hydroxyl's O, the nearest metal to any H on metal and, where electrons are trapped, the nearby metal or pair of metals whose spheres gain most s electrons in r²SCAN. Beside an H, those must also match the metals that hold the electrons in our DFT code. If that leaves no O or no metal, the most changed one is added, which is that within 4 Å whose 1s level the defect moves most, up or down. In, Ga and Zn count as bonded to O within 2.65, 2.35 and 2.5 Å, and to H within 2.45, 2.2 and 2.25, and H to O within 1.3. An initial-state shift can have the wrong sign beside a defect: in our first 450 or so defects, r²SCAN's hole added 0.4 to 1.0 eV at a hydroxyl, and took 0.3 to 1.0 eV from a metal with trapped electrons, 0.2 ± 0.1 from a hydride's metal and 0.1 ± 0.2 from an O beside a vacancy. Beside a charged defect that was alone, with no free carriers, the shifts would be roughly 0.2 eV higher for each positive charge and lower for each negative one, which can be 100% of them, and that isn't added. The few drawn atoms leave the zero of the shifts with a hole unsure by about 0.04 eV, or 8% of a shift of 0.5 eV. In five defects' cells, a cutoff of 600 eV or four k-points moved r²SCAN's shifts by at most 0.01 eV, or 2% of their mean size. Between gases, such shifts were within about 5% of those of PySCF with all electrons, though each metal had only two or three gases. No larger cell was tried, and no second code has repeated a film. Against hydroxyls' measured O 1s shifts in eight crystalline hydroxides and oxyhydroxides, r²SCAN's were 14% (0.16 eV) off on average, mostly too small, which passes our bar of 25%. LAK's and HSE06's were 12% off. In amorphous InGaZnO₄, ZnGa₂O₄ and ZnAl₂O₄, seven separations of O 1s from a metal's line, less the same in that metal's own oxide, were 92% (0.23 eV) off in r²SCAN, which misses that bar, though the sources themselves scatter by 0.1 to 0.3 eV. The shifts of metal–metal bonds in GaSe and InSe had the right sign and were 33% too small, but are too few for a test. No shift at a vacancy or a hydride was checked."], "members": [{"member": "cell 1, site 162, Ga 47 (6 O)", "LAK": -0.36, "HSE06": -0.44}, {"member": "cell 1, site 167, Ga 56 (4 O)", "r²SCAN": 0.65, "LAK": 0.67, "HSE06": 0.7}, {"member": "cell 2, site 117, Ga 55 (4 O)", "r²SCAN": 0.24, "LAK": 0.18, "HSE06": 0.23}, {"member": "cell 2, site 132, Ga 56 (4 O)", "note": "Its form leaves a lasting rearrangement of the film.", "r²SCAN": 0.49, "LAK": 0.45, "HSE06": 0.51}, {"member": "cell 2, site 158, Ga 25 (5 O)", "r²SCAN": 0.49, "LAK": 0.49, "HSE06": 0.49}, {"member": "cell 2, site 93, Ga 47 (4 O)", "r²SCAN": 0.34, "LAK": 0.29, "HSE06": 0.35}, {"note": "Its form leaves a lasting rearrangement of the film. Its form lies over another that a wider search found at its site."}, {"member": "cell 3, site 127, Ga 37 (4 O)", "note": "Its form leaves a lasting rearrangement of the film. Its form lies over another that a wider search found at its site.", "LAK": 0.82, "HSE06": 0.88}, {"member": "cell 3, site 127, from a later search, Ga 46 (4 O)", "note": "Its form leaves a lasting rearrangement of the film.", "r²SCAN": 0.0, "LAK": -0.01, "HSE06": 0.01}, {"member": "cell 3, site 169, Ga 42 (4 O)", "note": "Its form leaves a lasting rearrangement of the film.", "r²SCAN": 0.4, "LAK": 0.45, "HSE06": 0.45}, {"member": "cell 4, site 168, Ga 50 (3 O)", "note": "Its form leaves a lasting rearrangement of the film.", "r²SCAN": 1.05, "LAK": 0.99, "HSE06": 1.19}, {"member": "cell 5, site 122, Ga 28 (5 O)", "note": "Its form leaves a lasting rearrangement of the film.", "r²SCAN": 0.36, "HSE06": 0.38}, {"r²SCAN": -0.21, "LAK": -0.24, "HSE06": -0.22}, {"member": "cell 6, site 116, Ga 30 (4 O)", "note": "Its form leaves a lasting rearrangement of the film.", "r²SCAN": -0.01, "LAK": -0.02, "HSE06": -0.02}, {"member": "cell 6, site 147, Ga 40 (4 O)", "r²SCAN": 0.36, "LAK": 0.38, "HSE06": 0.37}, {"member": "cell 7, site 98, Ga 50 (4 O)", "r²SCAN": 0.46, "LAK": 0.45, "HSE06": 0.51}, {"r²SCAN": 0.12, "LAK": 0.07, "HSE06": 0.12}]}, {"quantity": "the O 1s shift of the most changed O within 4 Å at charge 0, with the hole, in eV", "methods_and_checks": ["Plane-wave PAW DFT in VASP 6.6.1, with the potentials In_d, Ga_d_GW, Zn, O and H, at 450 eV, in a periodic amorphous cell of about 72 metal atoms, made self-consistent at the one k-point (¼, ¼, ¼). Each run begins with a rough one in PBEsol, which in a charged cell gives a BRMIX warning, as it starts from neutral atoms. Every run is a single point at a structure that r²SCAN relaxed in our DFT code, in a cell that a learned potential had quenched. A defect's structure is a minimum from a search about one site. It needn't be the lowest there, nor its charge the stable one. The cell has one defect for about 100 O, and a uniform background cancels any charge. Its O are matched to the perfect film's by the least movement, which also names any vacant site, and a distance from the defect is from the nearest of that site and its H. r²SCAN and LAK are meta-GGAs, and HSE06 is a screened hybrid. A shift is a core electron's binding energy, as XPS sees it, less its element's mean in the perfect cell. An initial-state shift has no hole, and is that of the depth of r²SCAN's 1s level, for the metals too. A shift with the hole comes from the cost in total energy of taking an electron from one atom's O 1s, In 3d, Ga 2p or Zn 2p shell and out of the cell, while the valence electrons relax, without spin, and the atoms and the other core electrons are held. That cost less the 1s level's depth is set against its mean over eight O, or two atoms of that metal, drawn at random from the perfect cell, and the difference is added to the initial-state shift. A defect's cell is aligned with the perfect one on the levels of the half of the atoms that lie furthest from the defect. The atoms described are any hydroxyl's O, the nearest metal to any H on metal and, where electrons are trapped, the nearby metal or pair of metals whose spheres gain most s electrons in r²SCAN. Beside an H, those must also match the metals that hold the electrons in our DFT code. If that leaves no O or no metal, the most changed one is added, which is that within 4 Å whose 1s level the defect moves most, up or down. In, Ga and Zn count as bonded to O within 2.65, 2.35 and 2.5 Å, and to H within 2.45, 2.2 and 2.25, and H to O within 1.3. An initial-state shift can have the wrong sign beside a defect: in our first 450 or so defects, r²SCAN's hole added 0.4 to 1.0 eV at a hydroxyl, and took 0.3 to 1.0 eV from a metal with trapped electrons, 0.2 ± 0.1 from a hydride's metal and 0.1 ± 0.2 from an O beside a vacancy. Beside a charged defect that was alone, with no free carriers, the shifts would be roughly 0.2 eV higher for each positive charge and lower for each negative one, which can be 100% of them, and that isn't added. The few drawn atoms leave the zero of the shifts with a hole unsure by about 0.04 eV, or 8% of a shift of 0.5 eV. In five defects' cells, a cutoff of 600 eV or four k-points moved r²SCAN's shifts by at most 0.01 eV, or 2% of their mean size. Between gases, such shifts were within about 5% of those of PySCF with all electrons, though each metal had only two or three gases. No larger cell was tried, and no second code has repeated a film. Against hydroxyls' measured O 1s shifts in eight crystalline hydroxides and oxyhydroxides, r²SCAN's were 14% (0.16 eV) off on average, mostly too small, which passes our bar of 25%. LAK's and HSE06's were 12% off. In amorphous InGaZnO₄, ZnGa₂O₄ and ZnAl₂O₄, seven separations of O 1s from a metal's line, less the same in that metal's own oxide, were 92% (0.23 eV) off in r²SCAN, which misses that bar, though the sources themselves scatter by 0.1 to 0.3 eV. The shifts of metal–metal bonds in GaSe and InSe had the right sign and were 33% too small, but are too few for a test. No shift at a vacancy or a hydride was checked."], "members": [{"member": "cell 1, site 162, O 135 (InGa3)", "r²SCAN": 0.18, "LAK": 0.18, "HSE06": 0.19}, {"member": "cell 1, site 167, O 100 (InGa2)", "r²SCAN": 0.4, "LAK": 0.43, "HSE06": 0.43}, {"r²SCAN": -0.36, "HSE06": -0.4}, {"member": "cell 1, site 86, O 162 (In2GaZn)", "r²SCAN": 0.31, "LAK": 0.3, "HSE06": 0.32}, {"r²SCAN": -0.63, "LAK": -0.65, "HSE06": -0.67}, {"member": "cell 2, site 158, O 78 (InGa2)", "note": "Its form is shallow in r²SCAN, and may ionise in a larger cell.", "r²SCAN": -0.54, "LAK": -0.61, "HSE06": -0.58}, {"member": "cell 2, site 93, O 138 (InGaZn)", "r²SCAN": -0.15, "LAK": -0.14, "HSE06": -0.18}, {"note": "Its form leaves a lasting rearrangement of the film.", "HSE06": 0.78}, {"member": "cell 3, site 127, O 126 (Ga2Zn)", "r²SCAN": 0.63, "LAK": 0.63, "HSE06": 0.64}, {"r²SCAN": -1.06, "LAK": -1.08, "HSE06": -1.08}, {"member": "cell 3, site 169, O 172 (In2Ga2)", "r²SCAN": 0.14, "LAK": 0.11, "HSE06": 0.13}, {"r²SCAN": -0.28, "HSE06": -0.29}, {"member": "cell 4, site 163, O 128 (GaZn2)", "r²SCAN": -0.29, "LAK": -0.29, "HSE06": -0.34}, {"member": "cell 4, site 168, O 170 (In2Zn)", "r²SCAN": -0.07, "LAK": -0.06, "HSE06": -0.08}, {"member": "cell 4, site 97, O 156 (In3Zn)", "r²SCAN": -0.9, "LAK": -0.95, "HSE06": -0.96}, {"r²SCAN": -0.59, "LAK": -0.61, "HSE06": -0.61}, {"member": "cell 5, site 122, O 114 (InGa2)"}, {"member": "cell 5, site 133, O 91 (In3Ga)", "r²SCAN": 0.13, "LAK": 0.14}, {"member": "cell 5, site 98, O 147 (In2Ga)", "LAK": -0.79, "HSE06": -0.79}, {"r²SCAN": 0.48, "LAK": 0.48, "HSE06": 0.48}, {"member": "cell 6, site 116, O 154 (In2Ga)", "r²SCAN": -0.68, "LAK": -0.69}, {"member": "cell 6, site 147, O 150 (InGa2)", "r²SCAN": -0.23}, {"member": "cell 6, site 72, O 151 (InGa2)", "r²SCAN": -0.32, "LAK": -0.36, "HSE06": -0.33}, {"member": "cell 7, site 124, O 126 (Ga3)", "note": "Its form leaves a lasting rearrangement of the film.", "r²SCAN": 1.25, "LAK": 1.27, "HSE06": 1.3}, {"member": "cell 7, site 160, O 134 (In3Zn)", "r²SCAN": 0.06, "LAK": 0.04, "HSE06": 0.06}, {"member": "cell 7, site 93, O 128 (In2Ga)", "r²SCAN": -0.09, "LAK": -0.13, "HSE06": -0.11}, {"r²SCAN": -1.01, "LAK": -1.05, "HSE06": -1.03}, {"member": "cell 8, site 117, O 116 (InGa2Zn)", "HSE06": 0.43}, {"note": "Its form leaves a lasting rearrangement of the film.", "r²SCAN": -0.46, "LAK": -0.48, "HSE06": -0.48}, {"r²SCAN": 0.22, "LAK": 0.22, "HSE06": 0.22}, {"member": "cell 8, site 164, O 74 (InGaZn)", "HSE06": -0.78}]}, {"quantity": "the O 1s shift of the most changed O within 4 Å at charge +2, with the hole, in eV", "methods_and_checks": ["Plane-wave PAW DFT in VASP 6.6.1, with the potentials In_d, Ga_d_GW, Zn, O and H, at 450 eV, in a periodic amorphous cell of about 72 metal atoms, made self-consistent at the one k-point (¼, ¼, ¼). Each run begins with a rough one in PBEsol, which in a charged cell gives a BRMIX warning, as it starts from neutral atoms. Every run is a single point at a structure that r²SCAN relaxed in our DFT code, in a cell that a learned potential had quenched. A defect's structure is a minimum from a search about one site. It needn't be the lowest there, nor its charge the stable one. The cell has one defect for about 100 O, and a uniform background cancels any charge. Its O are matched to the perfect film's by the least movement, which also names any vacant site, and a distance from the defect is from the nearest of that site and its H. r²SCAN and LAK are meta-GGAs, and HSE06 is a screened hybrid. A shift is a core electron's binding energy, as XPS sees it, less its element's mean in the perfect cell. An initial-state shift has no hole, and is that of the depth of r²SCAN's 1s level, for the metals too. A shift with the hole comes from the cost in total energy of taking an electron from one atom's O 1s, In 3d, Ga 2p or Zn 2p shell and out of the cell, while the valence electrons relax, without spin, and the atoms and the other core electrons are held. That cost less the 1s level's depth is set against its mean over eight O, or two atoms of that metal, drawn at random from the perfect cell, and the difference is added to the initial-state shift. A defect's cell is aligned with the perfect one on the levels of the half of the atoms that lie furthest from the defect. The atoms described are any hydroxyl's O, the nearest metal to any H on metal and, where electrons are trapped, the nearby metal or pair of metals whose spheres gain most s electrons in r²SCAN. Beside an H, those must also match the metals that hold the electrons in our DFT code. If that leaves no O or no metal, the most changed one is added, which is that within 4 Å whose 1s level the defect moves most, up or down. In, Ga and Zn count as bonded to O within 2.65, 2.35 and 2.5 Å, and to H within 2.45, 2.2 and 2.25, and H to O within 1.3. An initial-state shift can have the wrong sign beside a defect: in our first 450 or so defects, r²SCAN's hole added 0.4 to 1.0 eV at a hydroxyl, and took 0.3 to 1.0 eV from a metal with trapped electrons, 0.2 ± 0.1 from a hydride's metal and 0.1 ± 0.2 from an O beside a vacancy. Beside a charged defect that was alone, with no free carriers, the shifts would be roughly 0.2 eV higher for each positive charge and lower for each negative one, which can be 100% of them, and that isn't added. The few drawn atoms leave the zero of the shifts with a hole unsure by about 0.04 eV, or 8% of a shift of 0.5 eV. In five defects' cells, a cutoff of 600 eV or four k-points moved r²SCAN's shifts by at most 0.01 eV, or 2% of their mean size. Between gases, such shifts were within about 5% of those of PySCF with all electrons, though each metal had only two or three gases. No larger cell was tried, and no second code has repeated a film. Against hydroxyls' measured O 1s shifts in eight crystalline hydroxides and oxyhydroxides, r²SCAN's were 14% (0.16 eV) off on average, mostly too small, which passes our bar of 25%. LAK's and HSE06's were 12% off. In amorphous InGaZnO₄, ZnGa₂O₄ and ZnAl₂O₄, seven separations of O 1s from a metal's line, less the same in that metal's own oxide, were 92% (0.23 eV) off in r²SCAN, which misses that bar, though the sources themselves scatter by 0.1 to 0.3 eV. The shifts of metal–metal bonds in GaSe and InSe had the right sign and were 33% too small, but are too few for a test. No shift at a vacancy or a hydride was checked."], "members": [{"member": "cell 1, site 162, O 135 (InGa3)", "r²SCAN": 0.01, "LAK": 0.02, "HSE06": 0.02}, {"member": "cell 1, site 167, O 159 (InGa2)", "r²SCAN": 0.78, "HSE06": 0.83}, {"member": "cell 1, site 82, O 102 (InGaZn)", "note": "Its form leaves a lasting rearrangement of the film.", "r²SCAN": 0.32, "LAK": 0.35, "HSE06": 0.32}, {"note": "Its form leaves a lasting rearrangement of the film.", "r²SCAN": -0.14, "LAK": -0.14, "HSE06": -0.14}, {"member": "cell 2, site 117, O 168 (InGa2Zn)", "r²SCAN": 0.12, "LAK": 0.1, "HSE06": 0.12}, {"note": "Its form leaves a lasting rearrangement of the film.", "r²SCAN": -0.4}, {"member": "cell 2, site 158, O 154 (In2GaZn)", "r²SCAN": 0.51, "LAK": 0.51, "HSE06": 0.53}, {"member": "cell 2, site 93, O 86 (In2Ga)", "r²SCAN": 0.03, "LAK": 0.05, "HSE06": 0.04}, {"note": "Its form leaves a lasting rearrangement of the film. Its form lies over another that a wider search found at its site."}, {"member": "cell 3, site 127, O 92 (Ga3)", "note": "Its form leaves a lasting rearrangement of the film. Its form lies over another that a wider search found at its site.", "r²SCAN": 0.88, "LAK": 0.9, "HSE06": 0.92}, {"member": "cell 3, site 127, from a later search, O 83 (InGa2)", "note": "Its form leaves a lasting rearrangement of the film.", "r²SCAN": 0.57, "LAK": 0.61, "HSE06": 0.6}, {"note": "Its form leaves a lasting rearrangement of the film. Its form lies over another that a wider search found at its site.", "r²SCAN": -0.45, "LAK": -0.44, "HSE06": -0.45}, {"r²SCAN": 1.07, "LAK": 1.07, "HSE06": 1.13}, {"member": "cell 3, site 169, O 172 (InGa2)", "note": "Its form leaves a lasting rearrangement of the film.", "r²SCAN": 0.78, "LAK": 0.82, "HSE06": 0.82}, {"note": "Its form lies over another that a wider search found at its site."}, {"member": "cell 4, site 163, O 162 (In2Ga)"}, {"member": "cell 4, site 168, O 170 (In3Zn)", "note": "Its form leaves a lasting rearrangement of the film.", "r²SCAN": 0.6, "LAK": 0.61, "HSE06": 0.64}, {"member": "cell 4, site 97, O 77 (In3Ga)", "note": "Its form leaves a lasting rearrangement of the film.", "r²SCAN": 0.24}, {"r²SCAN": 0.1, "LAK": 0.11, "HSE06": 0.13}, {"member": "cell 5, site 122, O 168 (In2GaZn)", "note": "Its form leaves a lasting rearrangement of the film.", "r²SCAN": 0.79, "LAK": 0.79, "HSE06": 0.84}, {"member": "cell 5, site 133, O 95 (InGa2Zn)", "r²SCAN": -0.04, "LAK": -0.07, "HSE06": -0.04}, {"member": "cell 5, site 98, O 79 (In3Ga)", "r²SCAN": 0.62, "LAK": 0.64, "HSE06": 0.68}, {"LAK": 0.29, "HSE06": 0.3}, {"member": "cell 6, site 116, O 126 (In2Ga)", "note": "Its form leaves a lasting rearrangement of the film.", "r²SCAN": 0.11, "LAK": 0.11, "HSE06": 0.12}, {"member": "cell 6, site 147, O 91 (InGa2)", "r²SCAN": 0.89, "LAK": 0.93, "HSE06": 0.91}, {"member": "cell 6, site 72, O 85 (InGa2Zn)", "note": "Its form leaves a lasting rearrangement of the film.", "r²SCAN": 1.21, "LAK": 1.21, "HSE06": 1.26}, {"member": "cell 7, site 124, O 148 (InGa2)", "LAK": 0.69, "HSE06": 0.7}, {"member": "cell 7, site 160, O 139 (In2Ga)", "r²SCAN": 0.78, "LAK": 0.79, "HSE06": 0.84}, {"member": "cell 7, site 93, O 128 (In2Ga)", "note": "Its form lies over another that a wider search found at its site.", "r²SCAN": 0.38, "LAK": 0.38}, {"member": "cell 7, site 93, from a later search, O 153 (Ga2Zn)", "r²SCAN": 0.53, "LAK": 0.52, "HSE06": 0.54}, {"member": "cell 7, site 98, O 87 (InGa2)", "r²SCAN": 1.34, "LAK": 1.38, "HSE06": 1.4}, {"member": "cell 8, site 117, O 92 (InGa2Zn)", "note": "Its form leaves a lasting rearrangement of the film."}, {"note": "Its form leaves a lasting rearrangement of the film. Its form lies over another that a wider search found at its site.", "r²SCAN": -0.02, "LAK": -0.04, "HSE06": 0.0}, {"r²SCAN": 0.55, "LAK": 0.57, "HSE06": 0.59}, {"HSE06": 0.74}, {"member": "cell 8, site 164, O 154 (In2GaZn)", "r²SCAN": 0.17, "LAK": 0.19, "HSE06": 0.17}]}, {"quantity": "the In 3d shift of a metal with a share of the trapped electrons at charge 0, with the hole, in eV", "methods_and_checks": ["Plane-wave PAW DFT in VASP 6.6.1, with the potentials In_d, Ga_d_GW, Zn, O and H, at 450 eV, in a periodic amorphous cell of about 72 metal atoms, made self-consistent at the one k-point (¼, ¼, ¼). Each run begins with a rough one in PBEsol, which in a charged cell gives a BRMIX warning, as it starts from neutral atoms. Every run is a single point at a structure that r²SCAN relaxed in our DFT code, in a cell that a learned potential had quenched. A defect's structure is a minimum from a search about one site. It needn't be the lowest there, nor its charge the stable one. The cell has one defect for about 100 O, and a uniform background cancels any charge. Its O are matched to the perfect film's by the least movement, which also names any vacant site, and a distance from the defect is from the nearest of that site and its H. r²SCAN and LAK are meta-GGAs, and HSE06 is a screened hybrid. A shift is a core electron's binding energy, as XPS sees it, less its element's mean in the perfect cell. An initial-state shift has no hole, and is that of the depth of r²SCAN's 1s level, for the metals too. A shift with the hole comes from the cost in total energy of taking an electron from one atom's O 1s, In 3d, Ga 2p or Zn 2p shell and out of the cell, while the valence electrons relax, without spin, and the atoms and the other core electrons are held. That cost less the 1s level's depth is set against its mean over eight O, or two atoms of that metal, drawn at random from the perfect cell, and the difference is added to the initial-state shift. A defect's cell is aligned with the perfect one on the levels of the half of the atoms that lie furthest from the defect. The atoms described are any hydroxyl's O, the nearest metal to any H on metal and, where electrons are trapped, the nearby metal or pair of metals whose spheres gain most s electrons in r²SCAN. Beside an H, those must also match the metals that hold the electrons in our DFT code. If that leaves no O or no metal, the most changed one is added, which is that within 4 Å whose 1s level the defect moves most, up or down. In, Ga and Zn count as bonded to O within 2.65, 2.35 and 2.5 Å, and to H within 2.45, 2.2 and 2.25, and H to O within 1.3. An initial-state shift can have the wrong sign beside a defect: in our first 450 or so defects, r²SCAN's hole added 0.4 to 1.0 eV at a hydroxyl, and took 0.3 to 1.0 eV from a metal with trapped electrons, 0.2 ± 0.1 from a hydride's metal and 0.1 ± 0.2 from an O beside a vacancy. Beside a charged defect that was alone, with no free carriers, the shifts would be roughly 0.2 eV higher for each positive charge and lower for each negative one, which can be 100% of them, and that isn't added. The few drawn atoms leave the zero of the shifts with a hole unsure by about 0.04 eV, or 8% of a shift of 0.5 eV. In five defects' cells, a cutoff of 600 eV or four k-points moved r²SCAN's shifts by at most 0.01 eV, or 2% of their mean size. Between gases, such shifts were within about 5% of those of PySCF with all electrons, though each metal had only two or three gases. No larger cell was tried, and no second code has repeated a film. Against hydroxyls' measured O 1s shifts in eight crystalline hydroxides and oxyhydroxides, r²SCAN's were 14% (0.16 eV) off on average, mostly too small, which passes our bar of 25%. LAK's and HSE06's were 12% off. In amorphous InGaZnO₄, ZnGa₂O₄ and ZnAl₂O₄, seven separations of O 1s from a metal's line, less the same in that metal's own oxide, were 92% (0.23 eV) off in r²SCAN, which misses that bar, though the sources themselves scatter by 0.1 to 0.3 eV. The shifts of metal–metal bonds in GaSe and InSe had the right sign and were 33% too small, but are too few for a test. No shift at a vacancy or a hydride was checked."], "members": [{"member": "cell 1, site 167, In 7 (3 O)", "r²SCAN": -0.92, "LAK": -0.94, "HSE06": -0.99}, {"member": "cell 1, site 82, In 14 (4 O)", "r²SCAN": -0.14, "LAK": -0.14, "HSE06": -0.19}, {"member": "cell 1, site 86, In 8 (3 O)", "r²SCAN": -0.05, "LAK": -0.05, "HSE06": -0.07}, {"member": "cell 2, site 132, In 16 (4 O)", "r²SCAN": -0.31, "LAK": -0.3, "HSE06": -0.32}, {"member": "cell 2, site 158, In 23 (4 O)", "note": "Its form is shallow in r²SCAN, and may ionise in a larger cell.", "r²SCAN": -1.17, "HSE06": -1.38}, {"member": "cell 2, site 93, In 9 (4 O)", "r²SCAN": -0.58, "LAK": -0.57}, {"member": "cell 3, site 127, In 4 (4 O)", "LAK": -0.45, "HSE06": -0.45}, {"member": "cell 3, site 169, In 9 (3 O)", "r²SCAN": -0.78, "LAK": -0.82, "HSE06": -0.88}, {"r²SCAN": -0.21, "LAK": -0.22, "HSE06": -0.23}, {"member": "cell 4, site 163, In 0 (3 O)", "r²SCAN": -0.38, "LAK": -0.36, "HSE06": -0.44}, {"member": "cell 4, site 168, In 21 (3 O)", "r²SCAN": -0.29, "LAK": -0.31, "HSE06": -0.31}, {"member": "cell 4, site 97, In 22 (4 O)", "r²SCAN": -0.44, "LAK": -0.45, "HSE06": -0.52}, {"member": "cell 4, site 97, In 8 (5 O)", "r²SCAN": -0.53, "LAK": -0.53, "HSE06": -0.62}, {"r²SCAN": -0.24, "HSE06": -0.29}, {"member": "cell 5, site 133, In 16 (4 O)", "r²SCAN": -0.19, "LAK": -0.19, "HSE06": -0.23}, {"member": "cell 5, site 98, In 11 (4 O)", "r²SCAN": -0.1, "LAK": -0.17, "HSE06": -0.12}, {"member": "cell 5, site 98, In 3 (3 O)", "r²SCAN": -0.24, "LAK": -0.28}, {"r²SCAN": -0.22, "LAK": -0.24}, {"member": "cell 6, site 147, In 2 (5 O)", "r²SCAN": -0.43, "LAK": -0.45, "HSE06": -0.49}, {"member": "cell 7, site 124, In 19 (3 O)", "note": "Its form leaves a lasting rearrangement of the film.", "LAK": -0.29, "HSE06": -0.29}, {"member": "cell 7, site 93, In 0 (4 O)", "r²SCAN": -0.19, "HSE06": -0.24}, {"member": "cell 7, site 93, In 10 (3 O)", "r²SCAN": -0.54, "LAK": -0.6, "HSE06": -0.57}, {"member": "cell 8, site 117, In 14 (5 O)", "r²SCAN": -0.08, "LAK": -0.04, "HSE06": -0.13}, {"note": "Its form leaves a lasting rearrangement of the film.", "r²SCAN": 0.07, "LAK": 0.12, "HSE06": 0.05}, {"r²SCAN": -0.64, "LAK": -0.64}, {"member": "cell 8, site 164, In 13 (5 O)", "HSE06": -0.83}]}, {"quantity": "the In 3d shift of the most changed metal within 4 Å at charge +2, with the hole, in eV", "methods_and_checks": ["Plane-wave PAW DFT in VASP 6.6.1, with the potentials In_d, Ga_d_GW, Zn, O and H, at 450 eV, in a periodic amorphous cell of about 72 metal atoms, made self-consistent at the one k-point (¼, ¼, ¼). Each run begins with a rough one in PBEsol, which in a charged cell gives a BRMIX warning, as it starts from neutral atoms. Every run is a single point at a structure that r²SCAN relaxed in our DFT code, in a cell that a learned potential had quenched. A defect's structure is a minimum from a search about one site. It needn't be the lowest there, nor its charge the stable one. The cell has one defect for about 100 O, and a uniform background cancels any charge. Its O are matched to the perfect film's by the least movement, which also names any vacant site, and a distance from the defect is from the nearest of that site and its H. r²SCAN and LAK are meta-GGAs, and HSE06 is a screened hybrid. A shift is a core electron's binding energy, as XPS sees it, less its element's mean in the perfect cell. An initial-state shift has no hole, and is that of the depth of r²SCAN's 1s level, for the metals too. A shift with the hole comes from the cost in total energy of taking an electron from one atom's O 1s, In 3d, Ga 2p or Zn 2p shell and out of the cell, while the valence electrons relax, without spin, and the atoms and the other core electrons are held. That cost less the 1s level's depth is set against its mean over eight O, or two atoms of that metal, drawn at random from the perfect cell, and the difference is added to the initial-state shift. A defect's cell is aligned with the perfect one on the levels of the half of the atoms that lie furthest from the defect. The atoms described are any hydroxyl's O, the nearest metal to any H on metal and, where electrons are trapped, the nearby metal or pair of metals whose spheres gain most s electrons in r²SCAN. Beside an H, those must also match the metals that hold the electrons in our DFT code. If that leaves no O or no metal, the most changed one is added, which is that within 4 Å whose 1s level the defect moves most, up or down. In, Ga and Zn count as bonded to O within 2.65, 2.35 and 2.5 Å, and to H within 2.45, 2.2 and 2.25, and H to O within 1.3. An initial-state shift can have the wrong sign beside a defect: in our first 450 or so defects, r²SCAN's hole added 0.4 to 1.0 eV at a hydroxyl, and took 0.3 to 1.0 eV from a metal with trapped electrons, 0.2 ± 0.1 from a hydride's metal and 0.1 ± 0.2 from an O beside a vacancy. Beside a charged defect that was alone, with no free carriers, the shifts would be roughly 0.2 eV higher for each positive charge and lower for each negative one, which can be 100% of them, and that isn't added. The few drawn atoms leave the zero of the shifts with a hole unsure by about 0.04 eV, or 8% of a shift of 0.5 eV. In five defects' cells, a cutoff of 600 eV or four k-points moved r²SCAN's shifts by at most 0.01 eV, or 2% of their mean size. Between gases, such shifts were within about 5% of those of PySCF with all electrons, though each metal had only two or three gases. No larger cell was tried, and no second code has repeated a film. Against hydroxyls' measured O 1s shifts in eight crystalline hydroxides and oxyhydroxides, r²SCAN's were 14% (0.16 eV) off on average, mostly too small, which passes our bar of 25%. LAK's and HSE06's were 12% off. In amorphous InGaZnO₄, ZnGa₂O₄ and ZnAl₂O₄, seven separations of O 1s from a metal's line, less the same in that metal's own oxide, were 92% (0.23 eV) off in r²SCAN, which misses that bar, though the sources themselves scatter by 0.1 to 0.3 eV. The shifts of metal–metal bonds in GaSe and InSe had the right sign and were 33% too small, but are too few for a test. No shift at a vacancy or a hydride was checked."], "members": [{"member": "cell 1, site 82, In 12 (5 O)", "note": "Its form leaves a lasting rearrangement of the film.", "r²SCAN": 0.89, "LAK": 0.92, "HSE06": 0.97}, {"member": "cell 1, site 86, In 8 (5 O)", "note": "Its form leaves a lasting rearrangement of the film.", "r²SCAN": 0.33, "LAK": 0.32, "HSE06": 0.37}, {"note": "Its form leaves a lasting rearrangement of the film. Its form lies over another that a wider search found at its site.", "r²SCAN": 0.18, "LAK": 0.14, "HSE06": 0.22}, {"r²SCAN": 0.82, "HSE06": 0.9}, {"note": "Its form lies over another that a wider search found at its site."}, {"member": "cell 4, site 163, In 0 (4 O)", "r²SCAN": 0.67, "LAK": 0.7, "HSE06": 0.77}, {"member": "cell 4, site 97, In 1 (4 O)", "note": "Its form leaves a lasting rearrangement of the film.", "r²SCAN": 0.29, "HSE06": 0.34}, {"member": "cell 5, site 98, In 8 (5 O)", "r²SCAN": 0.47, "LAK": 0.46, "HSE06": 0.51}, {"member": "cell 7, site 124, In 19 (5 O)", "LAK": 0.4, "HSE06": 0.47}, {"member": "cell 7, site 160, In 18 (5 O)", "r²SCAN": 0.95, "LAK": 0.96, "HSE06": 1.02}, {"member": "cell 7, site 93, In 3 (4 O)", "note": "Its form lies over another that a wider search found at its site.", "r²SCAN": 0.29, "LAK": 0.23, "HSE06": 0.34}, {"note": "Its form leaves a lasting rearrangement of the film. Its form lies over another that a wider search found at its site.", "r²SCAN": 1.05, "LAK": 1.09}, {"r²SCAN": 0.46, "LAK": 0.5, "HSE06": 0.49}, {"member": "cell 8, site 164, In 17 (6 O)", "r²SCAN": 0.5, "LAK": 0.55, "HSE06": 0.52}]}, {"quantity": "the Zn 2p shift of a metal with a share of the trapped electrons at charge 0, with the hole, in eV", "methods_and_checks": ["Plane-wave PAW DFT in VASP 6.6.1, with the potentials In_d, Ga_d_GW, Zn, O and H, at 450 eV, in a periodic amorphous cell of about 72 metal atoms, made self-consistent at the one k-point (¼, ¼, ¼). Each run begins with a rough one in PBEsol, which in a charged cell gives a BRMIX warning, as it starts from neutral atoms. Every run is a single point at a structure that r²SCAN relaxed in our DFT code, in a cell that a learned potential had quenched. A defect's structure is a minimum from a search about one site. It needn't be the lowest there, nor its charge the stable one. The cell has one defect for about 100 O, and a uniform background cancels any charge. Its O are matched to the perfect film's by the least movement, which also names any vacant site, and a distance from the defect is from the nearest of that site and its H. r²SCAN and LAK are meta-GGAs, and HSE06 is a screened hybrid. A shift is a core electron's binding energy, as XPS sees it, less its element's mean in the perfect cell. An initial-state shift has no hole, and is that of the depth of r²SCAN's 1s level, for the metals too. A shift with the hole comes from the cost in total energy of taking an electron from one atom's O 1s, In 3d, Ga 2p or Zn 2p shell and out of the cell, while the valence electrons relax, without spin, and the atoms and the other core electrons are held. That cost less the 1s level's depth is set against its mean over eight O, or two atoms of that metal, drawn at random from the perfect cell, and the difference is added to the initial-state shift. A defect's cell is aligned with the perfect one on the levels of the half of the atoms that lie furthest from the defect. The atoms described are any hydroxyl's O, the nearest metal to any H on metal and, where electrons are trapped, the nearby metal or pair of metals whose spheres gain most s electrons in r²SCAN. Beside an H, those must also match the metals that hold the electrons in our DFT code. If that leaves no O or no metal, the most changed one is added, which is that within 4 Å whose 1s level the defect moves most, up or down. In, Ga and Zn count as bonded to O within 2.65, 2.35 and 2.5 Å, and to H within 2.45, 2.2 and 2.25, and H to O within 1.3. An initial-state shift can have the wrong sign beside a defect: in our first 450 or so defects, r²SCAN's hole added 0.4 to 1.0 eV at a hydroxyl, and took 0.3 to 1.0 eV from a metal with trapped electrons, 0.2 ± 0.1 from a hydride's metal and 0.1 ± 0.2 from an O beside a vacancy. Beside a charged defect that was alone, with no free carriers, the shifts would be roughly 0.2 eV higher for each positive charge and lower for each negative one, which can be 100% of them, and that isn't added. The few drawn atoms leave the zero of the shifts with a hole unsure by about 0.04 eV, or 8% of a shift of 0.5 eV. In five defects' cells, a cutoff of 600 eV or four k-points moved r²SCAN's shifts by at most 0.01 eV, or 2% of their mean size. Between gases, such shifts were within about 5% of those of PySCF with all electrons, though each metal had only two or three gases. No larger cell was tried, and no second code has repeated a film. Against hydroxyls' measured O 1s shifts in eight crystalline hydroxides and oxyhydroxides, r²SCAN's were 14% (0.16 eV) off on average, mostly too small, which passes our bar of 25%. LAK's and HSE06's were 12% off. In amorphous InGaZnO₄, ZnGa₂O₄ and ZnAl₂O₄, seven separations of O 1s from a metal's line, less the same in that metal's own oxide, were 92% (0.23 eV) off in r²SCAN, which misses that bar, though the sources themselves scatter by 0.1 to 0.3 eV. The shifts of metal–metal bonds in GaSe and InSe had the right sign and were 33% too small, but are too few for a test. No shift at a vacancy or a hydride was checked."], "members": [{"r²SCAN": 0.04, "LAK": -0.06, "HSE06": -0.01}, {"member": "cell 4, site 163, Zn 68 (3 O)", "r²SCAN": 0.33, "LAK": 0.31}, {"member": "cell 7, site 160, Zn 60 (3 O)", "r²SCAN": 0.2, "LAK": 0.12, "HSE06": 0.14}]}, {"quantity": "the Zn 2p shift of the most changed metal within 4 Å at charge +2, with the hole, in eV", "methods_and_checks": ["Plane-wave PAW DFT in VASP 6.6.1, with the potentials In_d, Ga_d_GW, Zn, O and H, at 450 eV, in a periodic amorphous cell of about 72 metal atoms, made self-consistent at the one k-point (¼, ¼, ¼). Each run begins with a rough one in PBEsol, which in a charged cell gives a BRMIX warning, as it starts from neutral atoms. Every run is a single point at a structure that r²SCAN relaxed in our DFT code, in a cell that a learned potential had quenched. A defect's structure is a minimum from a search about one site. It needn't be the lowest there, nor its charge the stable one. The cell has one defect for about 100 O, and a uniform background cancels any charge. Its O are matched to the perfect film's by the least movement, which also names any vacant site, and a distance from the defect is from the nearest of that site and its H. r²SCAN and LAK are meta-GGAs, and HSE06 is a screened hybrid. A shift is a core electron's binding energy, as XPS sees it, less its element's mean in the perfect cell. An initial-state shift has no hole, and is that of the depth of r²SCAN's 1s level, for the metals too. A shift with the hole comes from the cost in total energy of taking an electron from one atom's O 1s, In 3d, Ga 2p or Zn 2p shell and out of the cell, while the valence electrons relax, without spin, and the atoms and the other core electrons are held. That cost less the 1s level's depth is set against its mean over eight O, or two atoms of that metal, drawn at random from the perfect cell, and the difference is added to the initial-state shift. A defect's cell is aligned with the perfect one on the levels of the half of the atoms that lie furthest from the defect. The atoms described are any hydroxyl's O, the nearest metal to any H on metal and, where electrons are trapped, the nearby metal or pair of metals whose spheres gain most s electrons in r²SCAN. Beside an H, those must also match the metals that hold the electrons in our DFT code. If that leaves no O or no metal, the most changed one is added, which is that within 4 Å whose 1s level the defect moves most, up or down. In, Ga and Zn count as bonded to O within 2.65, 2.35 and 2.5 Å, and to H within 2.45, 2.2 and 2.25, and H to O within 1.3. An initial-state shift can have the wrong sign beside a defect: in our first 450 or so defects, r²SCAN's hole added 0.4 to 1.0 eV at a hydroxyl, and took 0.3 to 1.0 eV from a metal with trapped electrons, 0.2 ± 0.1 from a hydride's metal and 0.1 ± 0.2 from an O beside a vacancy. Beside a charged defect that was alone, with no free carriers, the shifts would be roughly 0.2 eV higher for each positive charge and lower for each negative one, which can be 100% of them, and that isn't added. The few drawn atoms leave the zero of the shifts with a hole unsure by about 0.04 eV, or 8% of a shift of 0.5 eV. In five defects' cells, a cutoff of 600 eV or four k-points moved r²SCAN's shifts by at most 0.01 eV, or 2% of their mean size. Between gases, such shifts were within about 5% of those of PySCF with all electrons, though each metal had only two or three gases. No larger cell was tried, and no second code has repeated a film. Against hydroxyls' measured O 1s shifts in eight crystalline hydroxides and oxyhydroxides, r²SCAN's were 14% (0.16 eV) off on average, mostly too small, which passes our bar of 25%. LAK's and HSE06's were 12% off. In amorphous InGaZnO₄, ZnGa₂O₄ and ZnAl₂O₄, seven separations of O 1s from a metal's line, less the same in that metal's own oxide, were 92% (0.23 eV) off in r²SCAN, which misses that bar, though the sources themselves scatter by 0.1 to 0.3 eV. The shifts of metal–metal bonds in GaSe and InSe had the right sign and were 33% too small, but are too few for a test. No shift at a vacancy or a hydride was checked."], "members": [{"member": "cell 5, site 133, Zn 68 (4 O)", "r²SCAN": 0.01, "LAK": -0.01, "HSE06": 0.01}, {"member": "cell 6, site 72, Zn 60 (4 O)", "note": "Its form leaves a lasting rearrangement of the film.", "r²SCAN": 0.9, "LAK": 0.94, "HSE06": 0.96}, {"member": "cell 7, site 93, from a later search, Zn 71 (4 O)", "r²SCAN": 0.59, "LAK": 0.55, "HSE06": 0.63}, {"member": "cell 8, site 117, Zn 62 (4 O)", "note": "Its form leaves a lasting rearrangement of the film.", "r²SCAN": 0.15, "HSE06": 0.15}]}]}